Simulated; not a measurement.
{"formula": "Na3VOS3", "space_group": "Cmc2_1", "property": "elastic stiffness", "method": {"name": "r²SCAN, from the stresses under strains of about 1% with the atoms relaxed, at 0 K", "program": "dft", "known_error": "In our tests of r²SCAN on semiconductors and insulators without moments, the bulk modulus was typically 6% from the measured one (167 crystals), and the shear modulus 4%, mostly too high (57)."}, "notes": ["The constants are the independent ones, in Voigt's notation, with x along a and y in the plane of a and b.", "The first three moduli are a polycrystal's, as Hill's means of Reuss's and Voigt's bounds, and they give the sound speeds and the Debye temperature. The hydrostatic bulk modulus is a single crystal's, in the limit of zero pressure. The minimum conductivity is Cahill's estimate of what vibrations alone would carry in the same solid fully disordered, at high temperature, and isn't the crystal's.", "An elastically stable crystal can still have unstable vibrations.", "The remaining notes are on the crystal's structure and ground state.", "In our tests on thirteen oxides of pentavalent V, the gap in r²SCAN was from 13% narrower than the measured one to 30% wider, and more often wider."], "values": {"bulk_modulus_GPa": 30.2, "shear_modulus_GPa": 14.2, "young_modulus_GPa": 36.7, "poisson_ratio": 0.3, "elastically_stable": true, "elastic_constants_GPa": {"C11": 60.5, "C12": 17.7, "C13": 19.0, "C22": 53.2, "C23": 17.0, "C33": 51.3, "C44": 12.4, "C55": 15.0, "C66": 9.0}, "density_g_per_cm3": 2.29, "hydrostatic_bulk_modulus_GPa": 30.1, "bulk_modulus_bounds_GPa": [30.1, 30.3], "shear_modulus_bounds_GPa": [13.6, 14.7], "universal_anisotropy_index": 0.4, "bulk_over_shear_modulus": 2.13, "young_moduli_along_x_y_z_GPa": [50.7, 45.1, 42.6], "linear_compressibilities_along_x_y_z_per_TPa": [9.25, 11.8, 12.1], "longitudinal_sound_speed_km_per_s": 4.63, "transverse_sound_speed_km_per_s": 2.49, "mean_sound_speed_km_per_s": 2.78, "debye_temperature_K": 299, "minimum_lattice_thermal_conductivity_W_per_m_K": 0.7}, "structure": {"cell": {"a": 9.652, "b": 11.871, "c": 5.87}, "sites": [["Na", "4a", 0, 0.1186, 0], ["Na", "8b", 0.2065, 0.3794, 0.02], ["V", "4a", 0, 0.2965, 0.419], ["O", "4a", 0, 0.3014, 0.1374], ["S", "4a", 0, 0.1187, 0.5158], ["S", "8b", 0.1895, 0.376, 0.5344]], "relaxed_in": "r²SCAN", "starting_structure": "a measured one from the Crystallography Open Database"}, "ground_state": {"method": "r²SCAN", "program": "dft", "energy_above_hull_meV_per_atom": 0, "magnetic_order": "none"}, "run_times": {"this_property": ["r²SCAN relaxation in a fixed cell for the elastic constants, 7 runs (16 atoms, 54 k-points): from 12 s (3 steps) to 23 s (5 steps) on 16 vCPUs (AMD EPYC), summing to 2.3 min."]}}